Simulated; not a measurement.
{"formula": "PtRhO4", "space_group": "P2/m", "property": "relaxed structure and formation energy", "method": {"name": "r²SCAN", "program": "our DFT code", "known_error": "On oxides and halides in our tests, it missed measured formation enthalpies by 0.07 eV per atom and volumes by 1% on average. Its competing phases and elements may have used any of our builds. Put on one zero, their energies agreed within 0.13 meV per atom in nine of ten, but about one magnetic run in fifty ended in another state."}, "notes": ["A learned potential took the relaxation's first steps, and DFT finished it. No distortion of lower symmetry was looked for, except any that an order of spins or orbitals brings, so the crystal may be unstable against one.", "The values with spin–orbit coupling rest on a further run, with no atom moved and the spins started along c. All the others leave it out. In our tests on six compounds, our DFT code and VASP differed by 0.01 eV per atom on average in the coupling's effect on the formation energy.", "The hull is built from a list of measured and predicted phases of these elements, in the same method. Most of those were relaxed by a learned potential and then loosely by DFT, which in a few left the potential's cell as it was.", "In our tests the cohesive energies of 22 transition metals missed by 0.4 eV per atom on average, and a compound carries its elements' errors in proportion.", "The states at the Fermi level are averaged over about 0.1 eV.", "A label such as O1 counts that element's sites, in the structure's order.", "The formation energy is relative to fcc Pt, fcc Rh and O₂ molecules.", "Without a U, r²SCAN can turn an insulating oxide or halide with moments into a metal.", "The magnetic orders were compared without spin–orbit coupling, which is strong on Rh, and can change which is lowest.", "r²SCAN can give a metal moments that are too large, or that the real one lacks, and can choose the wrong order."], "caution": "Some of these results are doubtful; see the notes after them.", "structure": {"cell": {"a": 4.426, "b": 3.119, "c": 4.594, "beta": 90.11}, "sites": [["Pt", "1a", 0, 0, 0], ["Rh", "1h", 0.5, 0.5, 0.5], ["O", "2m", 0.2817, 0, 0.3341], ["O", "2n", 0.2238, 0.5, 0.836]], "relaxed_in": "r²SCAN", "before_relaxation": {"source": "a calculated one from the Open Quantum Materials Database", "space_group": "P2/m", "cell": {"a": 4.302, "b": 3.111, "c": 4.728, "beta": 90.11}, "sites": [["Pt", "1a", 0, 0, 0], ["Rh", "1h", 0.5, 0.5, 0.5], ["O", "2m", 0.2662, 0, 0.3442], ["O", "2n", 0.2402, 0.5, 0.8457]]}}, "values": {"formation_energy_eV_per_atom": -0.779, "energy_above_hull_meV_per_atom": 11, "cohesive_energy_eV_per_atom": 4.53, "band_gap_eV": 0.0, "states_at_fermi_level_per_eV_per_atom": 0.37, "unenhanced_sommerfeld_coefficient_mJ_per_K2_per_mol_of_atoms": 0.87, "density_g_per_cm3": 9.48, "volume_Å3_per_atom": 10.57, "magnetic_order": "ferromagnetic", "kind_of_order_is_decided_in_this_method": false, "net_moment_μB_per_formula_unit": 1.0, "formation_energy_with_spin_orbit_eV_per_atom": -0.798, "band_gap_with_spin_orbit_eV": 0.0, "states_at_fermi_level_with_spin_orbit_per_eV_per_atom": 0.39, "dimensions_of_bonding": 3, "is_polar": false, "nearest_neighbours_Å": {"Rh–O": 1.97, "Pt–O": 1.98}, "neighbours": {"Pt": "6 O (2 at 1.98 and 4 at 2.00 Å) [PtO₆ octahedron, angles 77 to 103°]", "Rh": "6 O (2 at 1.97 and 4 at 1.99 Å) [RhO₆ octahedron, angles 77 to 103°]", "O1": "1 Pt at 1.98 Å and 2 Rh at 1.99 Å", "O2": "1 Rh at 1.97 Å and 2 Pt at 2.00 Å"}, "shortest_distances_of_other_pairs_Å": {"Pt–Pt": 3.12, "Rh–Rh": 3.12, "Pt–Rh": 3.55}, "lowest_mixture_of_other_formulas": [{"formula": "PtO2", "space_group": "Pnnm", "share_of_atoms": 0.5, "formation_energy_eV_per_atom": -0.625, "structure_is_from": "the Materials Project"}, {"formula": "RhO2", "space_group": "P4_2/mnm", "share_of_atoms": 0.5, "formation_energy_eV_per_atom": -0.956, "structure_is_from": "the Materials Project"}], "energy_above_that_mixture_meV_per_atom": 11}, "notes_on_the_results": {"notes": ["Through its 6 O, Pt shares edges with 2 Pt, and corners with 8 Rh. Through its 6 O, Rh shares edges with 2 Rh, and corners with 8 Pt.", "Another structure of this formula, one from Alexandria in space group P2_1/c, lies 3 meV per atom below the crystal, which counts as a tie, and has nearly the same volume.", "The magnetic order is undecided, since the lowest states are too close to rank with confidence."]}, "run_times": {"relaxation_and_ground_state": ["The learned potential PET-MAD, first guess at the structure, which DFT may not use (6 atoms): 17 s on 4 vCPUs (AMD EPYC).", "Our DFT code, r²SCAN single point, 13 runs: from 6 s (6 atoms, 280 k-points, light settings) to 19 s (12 atoms, 180 k-points, spin-polarised, light settings) on 4 vCPUs (AMD EPYC), summing to 2.4 min.", "Our DFT code, r²SCAN single point, 6 runs (spin-polarised): from 8 s (12 atoms, 160 k-points, light settings) to 17 s (12 atoms, 704 k-points) on 16 vCPUs (AMD EPYC), summing to 69 s.", "Our DFT code, r²SCAN relaxation, 2 runs (spin-polarised, 6 steps): 15 s (6 atoms, 576 k-points) and 25 s (12 atoms, 704 k-points) on 16 vCPUs (AMD EPYC).", "Our DFT code, r²SCAN single point (12 atoms, 150 k-points, spin-polarised, light settings): 66 s on 4 vCPUs (AMD EPYC).", "Our DFT code, r²SCAN single point with band energies, 3 runs (6 atoms, 1,408 k-points, spin-polarised): from 12 s (bands at 49 k-points) to 21 s (bands at 876 k-points) on 16 vCPUs (AMD EPYC), summing to 45 s.", "Our DFT code, r²SCAN single point with density of states (6 atoms, 350 k-points, 2,800-point k-mesh for the density of states, spin-polarised): 11 s on 16 vCPUs (AMD EPYC).", "Our DFT code, r²SCAN+SOC single point with density of states (6 atoms, 350 k-points, 2,800-point k-mesh for the density of states): 33 s on 16 vCPUs (AMD EPYC).", "Together these used 68 vCPU-minutes."]}}